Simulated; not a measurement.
{"formula": "Cu2FeTi3S8", "space_group": "R-3m", "property": "band gap", "method": {"name": "HSE06, without phonons or spin–orbit coupling", "program": "dft", "known_error": "In our tests on 44 magnetic insulators of 3d metals, HSE06 missed the measured gap, mostly an edge of absorption, by 0.7 eV on average, and was usually too wide."}, "notes": ["Whether the gap is direct is judged in the zone of the magnetic cell, which is twice as large as the crystal's primitive cell and folds its bands.", "HSE06 can open a false gap in a magnetic chalcogenide, pnictide or intermetallic compound of V, Cr, Fe, Co or Ni that is really a metal, or make a real gap far too wide: in one of our tests three times the measured one.", "The remaining notes are on the crystal's structure and ground state.", "Without a U, r²SCAN can turn an insulating sulfide or selenide with moments into a metal, as r²SCAN did GaV₄S₈ in our tests, though most such metals had no gap in HSE06 either.", "r²SCAN can give a metal moments that are too large, or that the real one lacks, and can choose the wrong order."], "caution": "The crystal's structure or ground state is in some doubt; see the notes after the results.", "structure": {"cell": {"a": 7.035, "c": 17.372}, "sites": [["Cu", "6c", 0, 0, 0.3765], ["Fe", "3a", 0, 0, 0], ["Ti", "9d", 0.5, 0, 0.5], ["S", "6c", 0, 0, 0.2462], ["S", "18h", 0.1596, 0.8404, 0.0861]], "relaxed_in": "r²SCAN", "starting_structure": "a calculated one from the Materials Project"}, "values": {"band_gap_eV": 0.21, "gap_type": "direct", "least_direct_gap_eV": 0.21}, "ground_state": {"method": "r²SCAN", "program": "dft", "energy_above_hull_meV_per_atom": 16, "band_gap_eV": 0.0, "magnetic_order": "antiferromagnetic"}, "notes_on_the_results": {"notes": ["The remaining notes are on the crystal's structure and ground state.", "In its magnetic order, a distortion strains the crystal by up to 0.3% and shifts atoms by up to 0.01 Å, which is averaged out in the structure that is given."]}, "run_times": {"this_property": ["HSE06 single point with band energies, 4 runs (28 atoms, 32 k-points, spin-polarised): from 3.6 min to 5.0 min (both of those: bands at 6 k-points) on 32 vCPUs (AMD EPYC), summing to 16 min.", "PBEsol+U single point, 2 runs (28 atoms, 4 k-points, spin-polarised): 25 to 30 s each on 4 vCPUs (AMD EPYC).", "PBEsol+U search for the lowest filling of the orbitals (28 atoms, 4 k-points, spin-polarised, light settings): 10 min on 4 vCPUs (AMD EPYC).", "Together these used 9.4 vCPU-hours."]}}